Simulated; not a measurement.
{"formula": "Cr4OF11", "space_group": "P1", "property": "orbital make-up of the electronic states", "method": {"name": "r²SCAN+U (U = 1 eV on Cr), with Löwdin's projections of the states", "program": "our DFT code", "known_error": "In our tests on eleven compounds of Cr to Ni, VASP's U, which acts on other orbitals than our DFT code's, gave the d states 1 to 9 points more of the valence edge, in one made the lowest empty state another band's, and moved the d states' centre up by up to 0.4 eV and the anion's p down by up to 0.6 in the five where those were compared, while another choice of orbitals often changes a share by 10 to 60% of itself."}, "notes": ["Our DFT code projects the states on free atoms' orbitals, made orthogonal by Löwdin's method, and our own script averages over energy, so counts and shares are approximate.", "A shell's centre is the mean energy of the middle 80% of its filled states, over all its element's atoms, and its marks are the means around their 10% and 90% points. Its count includes its share of the bonds, so a formally empty shell has one too.", "What a shell has below the lowest energy that is counted, as in the 2s bands of N, O and F, is left out, so its count can be short.", "Energies are from the valence-band top, and states are counted down to −12 eV. A shell may have gaps between its marks, so its centre is a mean and needn't be a level. Weight in a distant band can pull a mark far out, and the centre too.", "The U lowers the filled states of the shell that it acts on and raises the empty ones, so these figures depend on its size.", "The shares of the highest filled and the lowest empty state are means over any states that are degenerate with them. Those within 0.3 eV can differ, since a flatter band nearby can outweigh that state.", "The rest of the states lies in shells that aren't named, such as most elements' outer s, or in no orbital, as between the atoms. Most metals' empty p shells aren't projected on, so their neighbours' counts and shares take in part of that weight.", "The remaining notes are on the crystal's structure and ground state.", "In our tests on five chlorides and bromides, the gap in r²SCAN with a U was up to 1.5 eV too narrow. We have tested no fluoride, whose gap may be several eV too narrow.", "r²SCAN+U can choose the wrong magnetic order, or give one to a crystal that really has none."], "caution": "The crystal's structure or ground state is in some doubt; see the notes after the results.", "values": {"filled_shells": {"Cr 3d": {"electrons_per_atom": 3.8, "centre_eV": -2.77, "lower_mark_eV": -6.0, "upper_mark_eV": -0.4}, "O 2p": {"electrons_per_atom": 4.6, "centre_eV": -3.31, "lower_mark_eV": -5.4, "upper_mark_eV": -1.3}, "F 2p": {"electrons_per_atom": 5.6, "centre_eV": -4.25, "lower_mark_eV": -6.1, "upper_mark_eV": -2.6}}, "shares_within_0.3_eV_of_the_valence_band_top_percent": {"Cr 3d": 53, "O 2p": 28, "F 2p": 13, "the rest": 6}, "shares_within_0.3_eV_of_the_conduction_band_bottom_percent": {"O 2p": 54, "Cr 3d": 37, "F 2p": 5, "the rest": 5}, "shares_of_the_highest_filled_state_percent": {"Cr 3d": 52, "O 2p": 31, "F 2p": 11, "the rest": 6}, "shares_of_the_lowest_empty_state_percent": {"O 2p": 53, "Cr 3d": 37, "F 2p": 5, "the rest": 6}, "other_spins_edge_below_the_valence_band_top_eV": 2.05, "other_spins_edge_above_the_conduction_band_bottom_eV": 2.26, "top_and_bottom_have_opposite_spins": false}, "structure": {"cell": {"a": 4.885, "b": 5.218, "c": 8.517, "alpha": 73.73, "beta": 89.5, "gamma": 62.49}, "sites": [["Cr", "1a", 0, 0, 0], ["Cr", "1a", 0.2333, 0.4691, 0.7656], ["Cr", "1a", 0.487, 0.9806, 0.5075], ["Cr", "1a", 0.7405, 0.4873, 0.2545], ["O", "1a", 0.1828, 0.2342, 0.9477], ["F", "1a", 0.1807, 0.233, 0.3164], ["F", "1a", 0.2448, 0.7353, 0.8795], ["F", "1a", 0.2282, 0.2319, 0.633], ["F", "1a", 0.297, 0.7278, 0.5702], ["F", "1a", 0.2993, 0.7362, 0.1935], ["F", "1a", 0.6782, 0.2349, 0.4465], ["F", "1a", 0.6791, 0.2365, 0.8133], ["F", "1a", 0.7454, 0.7346, 0.3816], ["F", "1a", 0.7362, 0.2358, 0.1288], ["F", "1a", 0.7976, 0.7318, 0.6991], ["F", "1a", 0.8038, 0.7405, 0.0645]], "relaxed_in": "r²SCAN+U (U = 1 eV on Cr)", "starting_structure": "a calculated one from the Alexandria database"}, "ground_state": {"method": "r²SCAN+U", "program": "our DFT code", "energy_above_hull_meV_per_atom": 28, "magnetic_order": "ferromagnetic", "kind_of_order_is_decided_in_this_method": false}, "notes_on_the_results": {"notes": ["The remaining notes are on the crystal's structure and ground state.", "The magnetic order is undecided, since the lowest states are too close to rank with confidence.", "The electrons with a U may settle in several states, and this is the lowest that a search found in this cell."]}, "run_times": {"this_property": ["Our DFT code, r²SCAN+U single point with density of states (16 atoms, 108 k-points, 1,183-point k-mesh for the density of states, spin-polarised): 3.0 min on 16 vCPUs (AMD EPYC)."]}}